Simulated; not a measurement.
{"material": "amorphous SiO₂/largely crystalline HfO₂ with an oxide layer of 50% Al and 50% Ba", "family": "dipole layers between amorphous silica and largely crystalline hafnia", "design": {"dopant": "Ba", "codopant": "Al", "share": 50}, "added_cations_1e14_per_cm2": {"Al": 3.63, "Ba": 3.63}, "method": "Learned potentials made this structure. NEP89 quenched the two films, and PET-MAD relaxed them, and then, with every mass set to 25 u, melted the middle of the stack at 5000 K, held it at 3200 K for 4.5 ps, cooled it to 1400 K in 9 ps and then to 100 K, and relaxed it. r²SCAN at 500 eV (PAW, Γ point, dipole correction) then relaxed it for up to 12 steps, towards 0.12 eV/Å. Atoms tagged 0 stayed where the potentials put them, and those tagged 2 moved as one body. The undoped stacks' and crystalline oxides' values were calculated beforehand in the DFT code, with the same PAW files. A threshold shift is the vacuum step of a blank, which is the same stack with a layer of HfO₂, less this stack's.", "check_against_measurements": "This method missed its check: for six elements, differences between mean shifts were 0.32 V off, where 0.25 was allowed and predicting no change gives 0.44. That supports a large change's direction, and not its size. The other quantities are unchecked. Measured with Al alone, in other stacks: +40 mV for each 10¹⁴/cm² (Suarez-Segovia et al., IEEE Electron Device Letters), and +0.12 V for 0.56 nm of its oxide (Zheng et al., IEEE Transactions on Electron Devices, 2022). No measured shift was compared for Ba.", "limits": "There is no silicon channel, gate metal or fixed charge, and the layer was put at the interface by hand. The potentials have no explicit long-range electrostatics. PET-MAD's energies favour large dipoles more than r²SCAN's do, so it probably exaggerates differences between layers. The slab's free faces can set its gap. The melt's height is fixed by an assumed volume for each oxide, which the added thickness mostly repeats.", "note": "This is one small glass. Its step scatters from glass to glass by 0.6 to 1.2 V, depending on the layer, so only the mean of many is a prediction. A state's shares are as the DFT code divides it among the atoms, and another division would give other shares.", "zero_of_the_shifts": "The blank only adds HfO₂ to HfO₂, which should shift nothing, yet its vacuum step lies 0.26 ± 0.05 V from that of the stack with no layer, for an unknown cause. So the zero of these shifts is unsure by about that much, and those from the blank were mostly more negative than the measured ones.", "threshold_shift_of_all_cells_V": {"mean": -0.695, "standard_error": 0.081, "cells": 128, "mean_from_the_stack_with_no_layer": -0.43}, "r2SCAN": {"vacuum_step_hafnia_less_silica_eV": -0.053, "slab_gap_eV": 4.228, "highest_filled_state_shares": {"Si": 0.0, "O": 0.95, "Hf": 0.05, "Ba": 0.0, "Al": 0.0}, "lowest_empty_state_shares": {"Si": 0.16, "O": 0.68, "Hf": 0.02, "Ba": 0.12, "Al": 0.01}, "threshold_shift_V": -2.252, "largest_force_left_eV_per_angstrom": 0.069, "dopants": {"Al": {"effective_coordination_number": 4.23, "oxygen_bond_angstrom": 1.794, "share_of_its_oxygens_on_Si": 0.76, "share_of_its_oxygens_on_Hf": 0.29}, "Ba": {"effective_coordination_number": 5.65, "oxygen_bond_angstrom": 2.727, "share_of_its_oxygens_on_Si": 0.64, "share_of_its_oxygens_on_Hf": 0.4}}, "Si_O_Si_bridges": 40, "oxygens_on_one_Si": 16, "O_O_bonds": 0}, "structure_from_the_learned_potentials": {"cell_angstrom": [10.5, 10.5, 29.0], "elements": "Si O Si Si Si O O Si O O Si O O O O O Si O Si O O O O Si O Si Si O O O O Si O O O Si Si Si O O O Si Si Si Si O Si O O O O O O Si O O Si O O O O O O O O O Si O O Si O O Hf Hf O O O O Hf O Hf O O O O O O O Hf O O O O Hf Hf O O O Hf Hf O O Hf Hf O O O Hf O O O O O O O Hf Hf O Hf O O O O O O O O Hf O Hf O Hf Hf O O Hf O Hf O Hf O Hf Hf O O Ba O Al O O Al Ba Al Al O O O Ba O O O Ba", "tags": "000101000001100001110101011000110100001110110110101011000011010011101011212221211122111211212222122122212211221122212211112211121211211221221111111111111111111111", "positions_angstrom": [[4.517, 4.554, 6.154], [3.075, 4.313, 6.847], [4.161, 9.939, 6.171], [9.546, 10.283, 12.489], [8.043, 7.101, 6.237], [4.337, 0.672, 10.213], [4.951, 3.144, 5.498], [3.866, 0.668, 8.652], [1.1, 3.578, 8.514], [8.564, 9.489, 8.603], [5.426, 1.963, 6.515], [8.776, 10.263, 11.04], [9.929, 3.522, 13.204], [9.339, 2.092, 8.242], [1.422, 2.11, 6.407], [8.844, 5.83, 5.64], [1.598, 0.598, 6.988], [6.373, 10.3, 14.851], [4.373, 0.055, 11.793], [6.94, 8.504, 10.405], [9.036, 8.365, 6.299], [3.625, 5.571, 10.882], [6.899, 2.22, 7.08], [1.519, 5.915, 15.91], [2.257, 0.732, 8.466], [6.162, 8.184, 11.819], [8.475, 8.943, 10.11], [7.51, 6.721, 7.734], [4.508, 1.939, 7.868], [8.569, 0.456, 6.346], [3.36, 6.17, 13.344], [3.506, 7.294, 14.548], [5.689, 4.797, 7.261], [5.855, 6.591, 11.98], [2.621, 10.382, 5.952], [6.006, 6.187, 8.033], [9.541, 4.578, 6.356], [8.461, 1.982, 6.861], [7.068, 8.602, 13.041], [6.855, 2.359, 14.29], [9.599, 7.88, 10.388], [9.264, 9.726, 7.135], [5.231, 5.454, 10.984], [2.477, 5.914, 11.994], [1.624, 3.633, 6.961], [9.781, 3.61, 10.478], [1.604, 0.804, 13.354], [5.227, 0.574, 5.7], [5.81, 5.93, 9.556], [0.638, 4.596, 6.097], [1.632, 4.7, 14.905], [5.017, 7.252, 7.312], [1.538, 7.178, 11.719], [6.742, 0.873, 13.743], [9.304, 4.631, 7.989], [4.519, 5.859, 5.163], [5.155, 7.275, 5.686], [0.322, 10.137, 7.18], [10.042, 8.769, 13.085], [5.746, 0.809, 12.372], [6.736, 7.377, 5.302], [5.242, 10.298, 18.181], [4.384, 8.617, 5.265], [4.37, 9.854, 7.811], [4.726, 8.985, 11.709], [1.47, 4.598, 11.879], [10.363, 4.387, 11.909], [8.979, 3.137, 5.839], [4.998, 7.78, 14.76], [10.008, 3.449, 8.874], [5.881, 4.055, 11.394], [2.345, 8.383, 14.38], [3.641, 2.817, 22.317], [1.855, 6.356, 19.658], [8.884, 1.406, 21.831], [3.643, 1.445, 23.791], [1.894, 3.935, 22.014], [8.926, 8.053, 18.37], [0.142, 2.82, 22.312], [7.104, 2.598, 20.225], [5.343, 1.32, 19.627], [1.834, 2.271, 13.91], [5.39, 1.406, 21.831], [3.639, 6.704, 23.762], [3.514, 5.323, 19.471], [0.18, 7.829, 20.146], [7.071, 7.822, 20.108], [1.896, 9.192, 22.003], [3.611, 9.135, 18.681], [5.747, 2.526, 18.07], [7.142, 4.265, 23.835], [0.071, 5.254, 19.65], [3.638, 4.262, 23.837], [0.145, 8.075, 22.283], [5.39, 5.413, 23.401], [8.89, 3.932, 22.02], [1.73, 2.637, 18.115], [3.647, 9.501, 23.821], [8.894, 0.15, 23.409], [8.919, 7.195, 16.432], [5.389, 3.933, 22.025], [0.144, 4.265, 23.83], [7.144, 8.071, 22.287], [7.127, 3.941, 18.528], [0.141, 6.705, 23.755], [5.387, 6.66, 21.809], [3.677, 2.497, 20.109], [8.897, 6.483, 19.71], [5.399, 9.189, 22.006], [1.894, 6.664, 21.805], [10.23, 9.042, 16.399], [7.434, 8.728, 16.493], [7.139, 1.447, 23.792], [0.146, 9.502, 23.821], [0.143, 1.446, 23.782], [8.903, 1.43, 19.813], [3.646, 8.072, 22.284], [7.139, 6.705, 23.763], [5.287, 6.317, 19.613], [3.602, 7.782, 20.22], [7.724, 6.877, 14.968], [1.969, 7.804, 18.235], [8.886, 6.661, 21.806], [7.148, 9.502, 23.826], [7.222, 5.28, 20.019], [8.694, 5.497, 17.71], [3.626, 0.043, 20.083], [1.893, 5.413, 23.394], [7.443, 0.155, 19.332], [7.139, 2.819, 22.318], [0.165, 2.586, 20.168], [6.836, 8.976, 18.389], [8.891, 5.413, 23.396], [3.04, 6.507, 15.943], [0.905, 0.015, 14.589], [5.396, 0.151, 23.41], [1.897, 1.408, 21.829], [0.114, 3.75, 18.045], [8.894, 9.19, 22.004], [1.897, 0.151, 23.407], [2.009, 10.337, 18.149], [1.965, 1.354, 19.646], [0.377, 9.044, 18.368], [1.264, 5.373, 17.433], [3.016, 0.347, 12.59], [6.942, 2.122, 10.37], [5.188, 7.791, 18.233], [6.607, 8.47, 14.797], [0.396, 0.654, 12.22], [8.808, 2.681, 18.196], [10.335, 7.385, 11.863], [3.774, 3.86, 17.044], [0.71, 8.78, 14.816], [0.631, 3.354, 14.537], [10.287, 3.156, 16.081], [10.382, 0.145, 19.432], [5.739, 5.206, 17.944], [8.849, 0.994, 15.998], [8.409, 0.555, 13.378], [0.288, 6.907, 15.425], [9.587, 5.798, 12.096], [7.354, 4.779, 13.61]]}, "structure_after_r2SCAN": {"cell_angstrom": [10.5, 10.5, 29.0], "elements": "Si O Si Si Si O O Si O O Si O O O O O Si O Si O O O O Si O Si Si O O O O Si O O O Si Si Si O O O Si Si Si Si O Si O O O O O O Si O O Si O O O O O O O O O Si O O Si O O Hf Hf O O O O Hf O Hf O O O O O O O Hf O O O O Hf Hf O O O Hf Hf O O Hf Hf O O O Hf O O O O O O O Hf Hf O Hf O O O O O O O O Hf O Hf O Hf Hf O O Hf O Hf O Hf O Hf Hf O O Ba O Al O O Al Ba Al Al O O O Ba O O O Ba", "tags": "000101000001100001110101011000110100001110110110101011000011010011101011212221211122111211212222122122212211221122212211112211121211211221221111111111111111111111", "positions_angstrom": [[4.517, 4.554, 6.154], [3.075, 4.313, 6.847], [4.161, 9.939, 6.171], [9.505, 10.15, 12.476], [8.043, 7.101, 6.237], [4.33, 0.635, 10.205], [4.951, 3.144, 5.498], [3.866, 0.668, 8.652], [1.1, 3.578, 8.514], [8.564, 9.489, 8.603], [5.426, 1.963, 6.515], [8.721, 10.143, 11.037], [9.854, 3.366, 13.128], [9.339, 2.092, 8.242], [1.422, 2.11, 6.407], [8.844, 5.83, 5.64], [1.598, 0.598, 6.988], [6.263, 10.181, 14.812], [4.336, -0.038, 11.758], [6.908, 8.394, 10.352], [9.036, 8.365, 6.299], [3.617, 5.37, 10.833], [6.899, 2.22, 7.08], [1.376, 5.771, 15.808], [2.257, 0.732, 8.466], [6.108, 8.086, 11.764], [8.442, 8.845, 10.076], [7.51, 6.721, 7.734], [4.508, 1.939, 7.868], [8.569, 0.456, 6.346], [3.295, 6.022, 13.273], [3.4, 7.146, 14.479], [5.689, 4.797, 7.261], [5.794, 6.496, 11.96], [2.621, 10.382, 5.952], [6.006, 6.187, 8.033], [9.541, 4.578, 6.356], [8.461, 1.982, 6.861], [6.991, 8.524, 12.992], [6.84, 2.234, 14.229], [9.561, 7.77, 10.333], [9.264, 9.726, 7.135], [5.228, 5.35, 10.941], [2.448, 5.753, 11.91], [1.624, 3.633, 6.961], [9.734, 3.55, 10.461], [1.551, 0.667, 13.311], [5.227, 0.574, 5.7], [5.782, 5.928, 9.543], [0.638, 4.596, 6.097], [1.455, 4.594, 14.756], [5.017, 7.252, 7.312], [1.523, 7.016, 11.574], [6.7, 0.738, 13.72], [9.304, 4.631, 7.989], [4.519, 5.859, 5.163], [5.155, 7.275, 5.686], [0.322, 10.137, 7.18], [10.006, 8.628, 13.021], [5.708, 0.693, 12.348], [6.736, 7.377, 5.302], [5.08, 10.163, 18.111], [4.384, 8.617, 5.265], [4.37, 9.854, 7.811], [4.677, 8.892, 11.619], [1.439, 4.442, 11.814], [10.335, 4.278, 11.889], [8.979, 3.137, 5.839], [4.882, 7.66, 14.688], [10.008, 3.449, 8.874], [5.949, 3.969, 11.296], [2.234, 8.225, 14.29], [3.468, 2.677, 22.234], [1.705, 6.233, 19.591], [8.712, 1.266, 21.748], [3.47, 1.305, 23.708], [1.721, 3.795, 21.931], [8.78, 7.902, 18.283], [-0.03, 2.681, 22.229], [6.929, 2.47, 20.138], [5.179, 1.19, 19.543], [1.76, 2.138, 13.864], [5.217, 1.267, 21.748], [3.466, 6.565, 23.679], [3.351, 5.194, 19.374], [0.021, 7.709, 20.065], [6.912, 7.689, 20.017], [1.724, 9.052, 21.92], [3.449, 9.008, 18.609], [5.588, 2.397, 17.986], [6.969, 4.126, 23.752], [-0.086, 5.137, 19.554], [3.465, 4.123, 23.754], [-0.028, 7.935, 22.2], [5.217, 5.273, 23.318], [8.717, 3.792, 21.937], [1.575, 2.499, 18.036], [3.475, 9.361, 23.738], [8.722, 0.011, 23.326], [8.783, 7.052, 16.354], [5.217, 3.793, 21.942], [-0.029, 4.126, 23.746], [6.972, 7.932, 22.204], [6.96, 3.816, 18.444], [-0.032, 6.565, 23.672], [5.214, 6.52, 21.726], [3.509, 2.368, 20.013], [8.733, 6.346, 19.633], [5.226, 9.05, 21.923], [1.721, 6.525, 21.722], [10.102, 8.907, 16.311], [7.297, 8.581, 16.425], [6.966, 1.307, 23.709], [-0.027, 9.363, 23.738], [-0.029, 1.306, 23.699], [8.724, 1.313, 19.736], [3.473, 7.933, 22.201], [6.966, 6.566, 23.68], [5.122, 6.19, 19.529], [3.43, 7.642, 20.136], [7.6, 6.756, 14.878], [1.805, 7.656, 18.139], [8.713, 6.522, 21.722], [6.976, 9.362, 23.743], [7.06, 5.146, 19.94], [8.532, 5.36, 17.61], [3.464, -0.091, 20.008], [1.72, 5.273, 23.31], [7.283, 0.031, 19.227], [6.966, 2.679, 22.235], [-0.005, 2.456, 20.077], [6.674, 8.844, 18.311], [8.718, 5.273, 23.312], [2.907, 6.344, 15.851], [0.845, -0.131, 14.536], [5.224, 0.011, 23.327], [1.725, 1.269, 21.746], [-0.035, 3.613, 17.981], [8.721, 9.05, 21.92], [1.724, 0.011, 23.324], [1.841, 10.198, 18.093], [1.804, 1.223, 19.568], [0.214, 8.901, 18.296], [1.119, 5.202, 17.312], [2.971, 0.227, 12.549], [7.023, 1.954, 10.415], [5.025, 7.66, 18.153], [6.496, 8.344, 14.74], [0.348, 0.522, 12.172], [8.645, 2.57, 18.113], [10.331, 7.268, 11.792], [3.611, 3.739, 16.989], [0.609, 8.632, 14.756], [0.523, 3.186, 14.486], [10.17, 2.99, 16.007], [10.173, 0.035, 19.269], [5.585, 5.091, 17.855], [8.747, 0.824, 16.023], [8.369, 0.396, 13.381], [0.161, 6.785, 15.339], [9.588, 5.696, 12.093], [7.342, 4.649, 13.543]]}, "run_times": ["melt and quench of 2 cells with the learned potential PET-MAD, 64 runs (162 atoms): 2,515 to 5,271 s each on 4 vCPUs (AMD EPYC, Intel Xeon).", "r²SCAN relaxation, 128 runs (162 atoms): 84 to 915 s each on 16 vCPUs (AMD EPYC, Intel Xeon).", "HSE06 single point, 4 runs (162 atoms): 379 to 1,149 s each on 16 vCPUs (AMD EPYC, Intel Xeon)."]}